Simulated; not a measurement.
{"formula": "Tl4HgBr6", "space_group": "P4/mnc", "property": "lattice thermal conductivity", "of": {"temperature_K": 600}, "method": {"name": "the phonons' Boltzmann equation with three-phonon, four-phonon and isotope scattering, and wave-like tunnelling between branches, on forces from r²SCAN+rVV10", "program": "The DFT code, phono3py 4.13 and FourPhonon 1.3, with our own scripts for the force constants", "known_error": "In our tests near 300 K, some in PBEsol, crystals that were too anharmonic for this method or had imaginary modes came out at 0.3 to 4 times the measured value."}, "notes": ["Wavevectors q are in the reciprocal axes of the conventional cell.", "The vibrations are calculated without spin–orbit coupling, which can shift them with such heavy atoms.", "The remaining notes are on the crystal's structure and ground state.", "Without spin–orbit coupling, the gap in r²SCAN+rVV10 of a halide of Tl or Pb is typically about 10% too narrow."], "caution": "Some of these results are doubtful; see the notes after them.", "structure": {"cell": {"a": 8.805, "c": 8.795}, "sites": [["Tl", "8g", 0.1457, 0.6457, 0.25], ["Hg", "2a", 0, 0, 0], ["Br", "4e", 0, 0, 0.2899], ["Br", "8h", 0.1443, 0.3199, 0]], "relaxed_in": "r²SCAN+rVV10", "starting_structure": "a measured one from the Crystallography Open Database"}, "values": {"conductivity_W_per_m_K": null}, "ground_state": {"method": "r²SCAN+rVV10", "program": "dft", "energy_above_hull_meV_per_atom": 0, "magnetic_order": "none"}, "notes_on_the_results": {"notes": ["The conductivity isn't settled, since in displacements as large as thermal motion's at 600 K the cubic forces are 38.4% of the harmonic ones, and we trust force constants of the lattice at rest only up to 30%. The fitted force constants give no imaginary phonon.", "Its phonons' widths are on average 43.0% of their frequencies, counting none as over 100%, where we trust this perturbation theory only up to 8%. Without four-phonon scattering, whose calculated rates are unsure once they are so high, the mean width would be 18.3%. The solution itself came to 0.17 W/(m K), as a mean over directions. That and the figures below may be far off, and count as no values. In our tests, crystals that were too anharmonic mostly came out at 0.4 to 0.9 times their measured conductivities, but CuI at 4 times. The force constants were fitted to the forces in 62 randomly displaced supercells, with Born charges found by perturbation theory with r²SCAN.", "By direction, the solution came to 0.15 W/(m K) in the plane of a and b, and 0.20 along c.", "The heat capacity is 1.33 MJ/(m³ K). In displacements as large as classical thermal motion's, the cubic forces are 38% of the harmonic ones. The strongest bonds set that figure, which says little of a loosely held atom. Over all the modes, most of which carry little heat, the phonons' widths are on average 43.0% of their frequencies, and would be 18.3% without four-phonon scattering. Four-phonon collisions make 43% of the scattering of those that carry the heat.", "Half of the heat is carried by phonons below 13 cm⁻¹, and nine tenths below 50, in a spectrum that reaches 213 and whose widest gap runs from 159 to 208. Half is carried by free paths of over 3.7 nm, in modes that hold 0.31% of the heat capacity. Half is carried by phonons that are faster than 1.0 km/s, and half by those that live longer than 3.2 ps. These medians follow whichever modes still carry the heat, so more scattering can raise them.", "By frequency, in steps of 10 cm⁻¹ from zero, the shares of the heat are 27, 46, 5, 5, 8, 2, 1, 1 and 2%, with 3% above 90. By branch, counted from the lowest at each wavevector, the first 6 carry 30, 25, 19, 0, 1 and 1%, and the other 60 together 24%.", "These are the 8 modes with the largest shares of the heat on this mesh of 343 wavevectors, each with its number of equivalent wavevectors, its frequency, speed and lifetime, and their joint share: branch 3 at q = (1/7, 0, 0), ×4, 11 cm⁻¹, 2.1 km/s, 5.3 ps, 6.6%; branch 3 at q = (0, 0, 1/7), ×2, 12 cm⁻¹, 2.1 km/s, 9.5 ps, 6.0%; branch 1 at q = (1/7, 0, 1/7), ×8, 8 cm⁻¹, 0.96 km/s, 12 ps, 5.4%; branch 2 at q = (1/7, 0, 1/7), ×8, 10 cm⁻¹, 1.2 km/s, 6.7 ps, 5.0%; branch 1 at q = (1/7, 0, 0), ×4, 7 cm⁻¹, 1.3 km/s, 11 ps, 4.9%; branch 2 at q = (1/7, 0, 0), ×4, 7 cm⁻¹, 1.3 km/s, 10 ps, 4.7%; branch 3 at q = (1/7, 0, 1/7), ×8, 17 cm⁻¹, 2.0 km/s, 1.8 ps, 3.5%; branch 1 at q = (1/7, 1/7, 1/7), ×8, 10 cm⁻¹, 1.0 km/s, 6.2 ps, 2.9%. The modes nearest Γ also stand for the longer waves that the mesh misses, so their shares, and those of the lowest frequencies, depend on the mesh. The four-phonon rates are sampled at random, so the lifetime and share of a mode that is scattered mostly that way can be far off.", "It would be 31% higher without four-phonon scattering, the same with one isotope of each element, and the same by relaxation times. Tunnelling between modes gives 73% of it, or 0.12 W/(m K), which is left out of the shares of the heat above. Our own correction for the longest sound waves, which phono3py's mesh samples poorly, gives 5% of the conductivity. In grains of 100 nm, whose walls scatter every phonon, it is 0.16 W/(m K), or 94% as much. That includes 0.12 W/(m K) of tunnelling, which was calculated again with the walls' scattering added to the modes' widths. Of the heat in those grains, tunnelling aside, half is carried below 14 cm⁻¹ and nine tenths below 51, and the lowest three branches carry 72%. With tunnelling, the conductivity within such a grain is 0.15 W/(m K) along a, 0.15 along b and 0.19 along c. Tunnelling isn't calculated again for the mean values without four-phonon scattering and with one isotope of each element, but is held at 0.12 W/(m K).", "By the fitted force constants, the lowest optical mode at Γ is 20 cm⁻¹, with 93% of its kinetic energy on Tl; and the lowest mode of the waves that double the cell, at X, is 20 cm⁻¹, moving the atoms mostly along c, with 79% of its kinetic energy on Tl and 15% on Br. Under 40 cm⁻¹ the fit can be off by tens of cm⁻¹, and can hide a weak instability. A mode can be low because its atoms are heavy, so these shares needn't show which atom is held most loosely.", "At 600 K its phonons are strongly damped. Heat then also shifts their frequencies, which is left out, and can change the value by a third or more.", "A separate calculation of its harmonic spectrum, by frozen waves, found no imaginary mode at its own wavevectors."]}, "run_times": {"this_property": ["Drawing of randomly displaced supercells: 2 s on 4 vCPUs (AMD EPYC).", "r²SCAN+rVV10 single point, 66 runs: from 12 s (66 atoms, 4 k-points) to 77 s (110 atoms, 2×2×2 k-mesh) on 16 vCPUs (AMD EPYC), summing to 28 min.", "r²SCAN DFPT permittivity and Born charges with their ground state (22 atoms, 3×3×3 k-mesh, further k-points of its own for the field's response): 49 s on 16 vCPUs (AMD EPYC).", "phono3py and FourPhonon, phonon Boltzmann transport with three-phonon scattering and randomly sampled four-phonon processes, after a fit of force constants to given forces (22 atoms, 343 three-phonon q-points): 3.6 min on 16 vCPUs (AMD EPYC).", "Together these used 8.7 vCPU-hours."]}}